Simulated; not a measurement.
{"formula": "Y2AsP", "space_group": "R-3m", "property": "band gap", "method": {"name": "HSE06, without phonons or spin–orbit coupling", "program": "dft", "known_error": "In our tests HSE06 closed several narrow gaps, of up to 0.3 eV, and an optical one of 0.75 eV. A zero can also be false where the real crystal has a lower symmetry."}, "values": {"band_gap_eV": 0.0}, "structure": {"cell": {"a": 4.067, "c": 19.942}, "sites": [["Y", "6c", 0, 0, 0.248], ["As", "3a", 0, 0, 0], ["P", "3b", 0, 0, 0.5]], "relaxed_in": "r²SCAN", "starting_structure": "a calculated one from the Alexandria database"}, "ground_state": {"method": "r²SCAN", "program": "dft", "energy_above_hull_meV_per_atom": 3, "band_gap_eV": 0.0, "magnetic_order": "none"}, "notes_on_the_results": {"notes": ["The valence and conduction bands overlap, by at least 0.46 eV."]}, "run_times": {"this_property": ["HSE06 single point with band energies (4 atoms, 196 k-points, bands at 1 k-point): 11 s on 16 vCPUs (AMD EPYC)."]}}